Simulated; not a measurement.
{"formula": "ThAl4C4", "space_group": "I4/m", "property": "effective masses", "method": {"name": "r²SCAN without spin–orbit coupling or phonons, as the bare bands' conductivity masses, averaged over each edge's carriers at 300 K", "program": "The DFT code and BoltzTraP2 26.3.1", "known_error": "We have no test on the bands of thorium, whose masses depend strongly on the functional."}, "notes": ["A carrier's mass is the harmonic mean over directions.", "The distance to the next band is the least at one k-point, among the states within 0.1 eV of the edge.", "Spin–orbit coupling splits a degenerate valence top, and can make the holes' density-of-states mass lighter.", "In reality an actinide's 5f bands are much changed by spin–orbit coupling and by correlation, which are left out, so the figures for any edge that is made of them are only a rough guide.", "Coordinates of k are in the reciprocal axes of the conventional cell."], "caution": "Some of these results are doubtful; see the notes after them.", "values": {"electron_mass_mₑ": 0.51, "electron_masses_by_direction_mₑ": {"in the ab plane": 0.63, "along c": 0.37}, "electron_density_of_states_mass_mₑ": 1.3, "effective_density_of_conduction_states_at_300_K_per_cm3": 3.7e+19, "conduction_bottom_at": "near k = (0.05, 0.62, 0)", "distance_to_the_next_conduction_band_eV": 1.31, "hole_mass_mₑ": 0.99, "hole_masses_by_direction_mₑ": {"in the ab plane": 0.81, "along c": 1.8}, "hole_density_of_states_mass_mₑ": 1.8, "effective_density_of_valence_states_at_300_K_per_cm3": 5.9e+19, "valence_top_at": "Γ", "distance_to_the_next_valence_band_eV": 0.0}, "structure": {"cell": {"a": 8.223, "c": 3.333}, "sites": [["Th", "2a", 0, 0, 0], ["Al", "8h", 0.1798, 0.3584, 0], ["C", "8h", 0.2475, 0.5892, 0]], "relaxed_in": "r²SCAN", "starting_structure": "a calculated one from the Materials Project"}, "ground_state": {"method": "r²SCAN", "program": "dft", "energy_above_hull_meV_per_atom": 0, "magnetic_order": "none"}, "notes_on_the_results": {"notes": ["Two bands meet at the valence top.", "The gap of these bands, 0.18 eV, is well under HSE06's with spin–orbit coupling, 0.36, so their edges may be other states than the real ones, or have other shapes.", "The remaining notes are on the crystal's structure and ground state.", "In r²SCAN, a gap as narrow as this crystal's is often half the real one, or less."]}, "run_times": {"this_property": ["r²SCAN single point with band energies, 2 runs (9 atoms, 192 k-points): 6 s (bands at 1 k-point) and 12 s (bands at 96 k-points) on 4 vCPUs (AMD EPYC).", "r²SCAN single point with band energies, 4 runs (9 atoms, 192 k-points): from 6 s (bands at 262 k-points) to 7 s (bands at 320 k-points) on 16 vCPUs (AMD EPYC), summing to 26 s.", "BoltzTraP2, band interpolation and Boltzmann transport (9 atoms, 4 bands, 612 irreducible k-points): 10 s on 4 vCPUs (Intel Xeon).", "Together these used 8.8 vCPU-minutes."]}}